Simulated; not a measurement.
{"formula": "YHf4Ru5", "space_group": "P4/mmm", "property": "relaxed structure and formation energy", "method": {"name": "r²SCAN", "program": "dft", "known_error": "On alloys and other crystals with few anions or none in our tests, it missed measured formation enthalpies by 0.05 eV per atom and volumes by 1.5% on average. Its competing phases and elements may have used any of our builds. Put on one zero, their energies agreed within 0.13 meV per atom in nine of ten, but about one magnetic run in fifty ended in another state."}, "notes": ["A learned potential took the relaxation's first steps, and DFT finished it. No distortion of lower symmetry was looked for, except any that an order of spins or orbitals brings, so the crystal may be unstable against one.", "The values with spin–orbit coupling rest on a further run, with no atom moved. All the others leave it out.", "The hull is built from a list of measured and predicted phases of these elements, in the same method. Most of those were relaxed by a learned potential and then loosely by DFT, which in a few left the potential's cell as it was.", "In our tests the cohesive energies of 22 transition metals missed by 0.4 eV per atom on average, and a compound carries its elements' errors in proportion.", "The states at the Fermi level are averaged over about 0.1 eV.", "A label such as Hf1 counts that element's sites, in the structure's order.", "The formation energy is relative to hcp Y (ferromagnetic in r²SCAN, unlike the real metal; the moments lower that metal by about 40 meV per Y atom), hcp Hf and hcp Ru.", "Our list of phases has no other structure of this formula, so none was compared."], "structure": {"cell": {"a": 3.253, "c": 16.431}, "sites": [["Y", "1a", 0, 0, 0], ["Hf", "2g", 0, 0, 0.2039], ["Hf", "2g", 0, 0, 0.4015], ["Ru", "1d", 0.5, 0.5, 0.5], ["Ru", "2h", 0.5, 0.5, 0.1137], ["Ru", "2h", 0.5, 0.5, 0.306]], "relaxed_in": "r²SCAN", "before_relaxation": {"source": "a calculated one from the Open Quantum Materials Database", "space_group": "P4/mmm", "cell": {"a": 3.26, "c": 16.489}, "sites": [["Y", "1a", 0, 0, 0], ["Hf", "2g", 0, 0, 0.204], ["Hf", "2g", 0, 0, 0.4015], ["Ru", "1d", 0.5, 0.5, 0.5], ["Ru", "2h", 0.5, 0.5, 0.1141], ["Ru", "2h", 0.5, 0.5, 0.3061]]}}, "values": {"formation_energy_eV_per_atom": -0.771, "energy_above_hull_meV_per_atom": 0, "cohesive_energy_eV_per_atom": 6.88, "band_gap_eV": 0.0, "states_at_fermi_level_per_eV_per_atom": 0.22, "unenhanced_sommerfeld_coefficient_mJ_per_K2_per_mol_of_atoms": 0.53, "density_g_per_cm3": 12.49, "volume_Å3_per_atom": 17.39, "magnetic_order": "none", "formation_energy_with_spin_orbit_eV_per_atom": -0.777, "band_gap_with_spin_orbit_eV": 0.0, "states_at_fermi_level_with_spin_orbit_per_eV_per_atom": 0.22, "dimensions_of_bonding": 3, "is_polar": false, "nearest_neighbours_Å": {"Hf–Ru": 2.74, "Y–Ru": 2.96}, "neighbours": {"Y": "8 Ru at 2.96 Å, 4 Y at 3.25 Å and 2 Hf at 3.35 Å", "Hf1": "8 Ru (4 at 2.74 and 4 at 2.85 Å), 5 Hf at 3.25 Å and 1 Y at 3.35 Å", "Hf2": "8 Ru (4 at 2.78 and 4 at 2.81 Å) and 6 Hf (1 at 3.24 and 5 at 3.25 Å)", "Ru1": "8 Hf at 2.81 Å and 6 Ru (2 at 3.19 and 4 at 3.25 Å)", "Ru2": "4 Hf at 2.74 Å, 4 Y at 2.96 Å and 5 Ru (1 at 3.16 and 4 at 3.25 Å)", "Ru3": "8 Hf (4 at 2.78 and 4 at 2.85 Å) and 6 Ru (1 at 3.16, 1 at 3.19 and 4 at 3.25 Å)"}, "lowest_mixture_of_other_formulas": [{"formula": "YHf2Ru3", "space_group": "P4/mmm", "share_of_atoms": 0.6, "formation_energy_eV_per_atom": -0.698, "structure_is_from": "Alexandria"}, {"formula": "HfRu", "space_group": "Pm-3m", "share_of_atoms": 0.4, "formation_energy_eV_per_atom": -0.864, "structure_is_from": "the Materials Project"}], "energy_above_that_mixture_meV_per_atom": -6}, "notes_on_the_results": {"notes": ["The relaxed crystal is itself among the listed phases, one from OQMD.", "No lower state came from starting with parallel spins."]}, "run_times": {"relaxation_and_ground_state": ["The learned potential PET-MAD, first guess at the structure, which DFT may not use (10 atoms): 11 s on 4 vCPUs (Intel Xeon).", "r²SCAN single point, 5 runs (10 atoms): from 9 s (50 k-points, spin-polarised) to 29 s (256 k-points, spin-polarised, light settings) on 4 vCPUs, summing to 95 s.", "r²SCAN relaxation, 2 runs (10 atoms): 9 s (484 k-points, 4 steps) and 10 s (256 k-points, 5 steps) on 16 vCPUs (AMD EPYC).", "r²SCAN single point with band energies (10 atoms, 288 k-points, bands at 141 k-points): 12 s on 16 vCPUs (AMD EPYC).", "r²SCAN single point with density of states (10 atoms, 98 k-points, 784-point k-mesh for the density of states): 14 s on 4 vCPUs (AMD EPYC).", "r²SCAN+SOC single point with density of states (10 atoms, 98 k-points, 784-point k-mesh for the density of states): 19 s on 16 vCPUs (AMD EPYC).", "Together these used 21 vCPU-minutes."]}}